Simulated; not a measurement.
{"formula": "Y4MnOS6", "space_group": "P6_3mc", "property": "band gap and magnetic moments under pressure", "method": {"name": "r²SCAN, from cells of slightly less and more volume with the shape and atoms relaxed, at 0 K", "program": "dft", "known_error": "In our tests of r²SCAN on nine mostly stiff crystals without moments, the gap's dE/d ln V was on average 1.0 eV from the measured one and its dE/dP 7 meV per GPa, though a soft crystal's error per GPa can be many times that, and those tests say nothing of a magnet's slopes."}, "notes": ["The remaining notes are on the crystal's structure and ground state.", "r²SCAN can choose the wrong magnetic order, or give one to a crystal that really has none."], "caution": "Some of these results are doubtful; see the notes after them.", "structure": {"cell": {"a": 9.089, "c": 6.547}, "sites": [["Y", "2b", "1/3", "2/3", 0], ["Y", "6c", 0.2001, 0.7999, 0.4685], ["Mn", "2a", 0, 0, 0.2978], ["O", "2b", "1/3", "2/3", 0.3418], ["S", "6c", 0.1274, 0.8726, 0.0728], ["S", "6c", 0.4663, 0.5337, 0.745]], "relaxed_in": "r²SCAN", "starting_structure": "a guess, made by putting other elements into another crystal's structure, and relaxing or resizing it with learned potentials"}, "values": {"gap_slope_with_pressure_meV_per_GPa": -41.4, "gap_slope_with_log_volume_eV": 3.47, "least_direct_gap_slope_with_log_volume_eV": 2.86, "log_moment_slope_with_log_volume": 0.14, "hydrostatic_bulk_modulus_GPa": 83.9}, "ground_state": {"method": "r²SCAN", "program": "dft", "energy_above_hull_meV_per_atom": 53, "band_gap_eV": 2.05, "magnetic_order": "antiferromagnetic"}, "notes_on_the_results": {"notes": ["With 2% less and more volume (steps of 0.02 in ln V), and the shape and atoms relaxed, in the same magnetic order, the pressure changes by +1.76 and −1.59 GPa, which is a bulk modulus of 83.9 GPa. Each 1% of volume changes a by 0.37% and c by 0.26%.", "The r²SCAN gap changes by −70 meV when squeezed and by +69 meV when stretched, so dE/d ln V is 3.47 eV and dE/dP is −41.4 meV per GPa.", "The least direct gap changes by −57 meV when squeezed and by +57 meV when stretched, so its dE/d ln V is 2.86 eV and its dE/dP is −34.1 meV per GPa.", "The integral of the spin density's size, which is 0.40 μB per atom, changes by −0.29% when squeezed and by +0.28% when stretched, so d ln m/d ln V is 0.14.", "Its elastic constants didn't settle whether the structure is mechanically stable, and these results are for it with its symmetry kept.", "The remaining notes are on the crystal's structure and ground state.", "Without a U, the gap in r²SCAN of a compound with moments on an open d shell can be several times too narrow."]}, "run_times": {"this_property": ["r²SCAN relaxation in a fixed cell, 5 runs (24 atoms, 96 k-points, spin-polarised): from 44 s (2 steps) to 1.7 min (4 steps) on 16 vCPUs, summing to 5.3 min.", "r²SCAN single point with band energies, 3 runs (24 atoms, 96 k-points, bands at 35 k-points, spin-polarised): 41 to 44 s each on 16 vCPUs (AMD EPYC), summing to 2.1 min.", "Together these used 2.0 vCPU-hours."]}}